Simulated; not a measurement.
{"formula": "MgHgZn2S4", "space_group": "I-42m", "property": "elastic stiffness", "method": {"name": "r²SCAN, from the stresses under strains of about 1% with the atoms relaxed, at 0 K", "program": "dft", "known_error": "In our tests of r²SCAN on semiconductors and insulators without moments, the bulk modulus was typically 6% from the measured one (167 crystals), and the shear modulus 4%, mostly too high (57)."}, "notes": ["The constants are the independent ones, in Voigt's notation, with x along a and y in the plane of a and b.", "The first three moduli are a polycrystal's, as Hill's means of Reuss's and Voigt's bounds, and they give the sound speeds and the Debye temperature. The hydrostatic bulk modulus is a single crystal's, in the limit of zero pressure. The minimum conductivity is Cahill's estimate of what vibrations alone would carry in the same solid fully disordered, at high temperature, and isn't the crystal's.", "An elastically stable crystal can still have unstable vibrations.", "The values leave out spin–orbit coupling.", "The remaining notes are on the crystal's structure and ground state.", "The gap in r²SCAN is typically 20 to 30% too narrow, by our tests."], "structure": {"cell": {"a": 5.544, "c": 11.337}, "sites": [["Mg", "2a", 0, 0, 0], ["Hg", "2b", 0, 0, 0.5], ["Zn", "4d", 0, 0.5, 0.25], ["S", "8i", 0.2406, 0.2406, 0.1358]], "relaxed_in": "r²SCAN", "starting_structure": "a calculated one from the Alexandria database"}, "values": {"bulk_modulus_GPa": 67.9, "shear_modulus_GPa": 24.8, "young_modulus_GPa": 66.3, "poisson_ratio": 0.34, "elastically_stable": true, "elastic_constants_GPa": {"C11": 85.4, "C12": 57.4, "C13": 58.4, "C33": 93.0, "C44": 33.9, "C66": 37.1}, "density_g_per_cm3": 4.61, "hydrostatic_bulk_modulus_GPa": 67.9, "bulk_modulus_bounds_GPa": [67.9, 68.0], "shear_modulus_bounds_GPa": [22.6, 27.0], "universal_anisotropy_index": 0.96, "bulk_over_shear_modulus": 2.74, "young_moduli_along_x_y_z_GPa": [39.9, 39.9, 45.2], "linear_compressibilities_along_x_y_z_per_TPa": [5.36, 5.36, 4.03], "longitudinal_sound_speed_km_per_s": 4.68, "transverse_sound_speed_km_per_s": 2.32, "mean_sound_speed_km_per_s": 2.6, "debye_temperature_K": 277, "minimum_lattice_thermal_conductivity_W_per_m_K": 0.66}, "ground_state": {"method": "r²SCAN", "program": "dft", "energy_above_hull_meV_per_atom": 31, "magnetic_order": "none"}, "run_times": {"this_property": ["r²SCAN relaxation in a fixed cell for the elastic constants, 2 runs (8 atoms, 147 k-points, 5 steps): 15 to 16 s each on 16 vCPUs (AMD EPYC).", "r²SCAN relaxation in a fixed cell for the elastic constants, 3 runs (8 atoms, 147 k-points): from 6 s (1 step) to 25 s (5 steps) on 4 vCPUs (AMD EPYC), summing to 55 s.", "Together these used 12 vCPU-minutes."]}}